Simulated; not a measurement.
{"formula": "TaVFe2", "space_group": "P4/mmm", "property": "relaxed structure and formation energy", "method": {"name": "r²SCAN", "program": "dft", "known_error": "On magnetic metals in our tests, it missed measured formation enthalpies by 0.08 eV per atom and volumes by 2% on average. Its competing phases and elements may have used any of our builds. Put on one zero, their energies agreed within 0.13 meV per atom in nine of ten, but about one magnetic run in fifty ended in another state."}, "notes": ["A learned potential took the relaxation's first steps, and DFT finished it. No distortion of lower symmetry was looked for, except any that an order of spins or orbitals brings, so the crystal may be unstable against one.", "The values with spin–orbit coupling rest on a further run, with no atom moved and the spins started along c. All the others leave it out.", "The hull is built from a list of measured and predicted phases of these elements, in the same method. Most of those were relaxed by a learned potential and then loosely by DFT, which in a few left the potential's cell as it was.", "In our tests the cohesive energies of 22 transition metals missed by 0.4 eV per atom on average, and a compound carries its elements' errors in proportion.", "The states at the Fermi level are averaged over about 0.1 eV.", "The formation energy is relative to bcc Ta, bcc V and ferromagnetic bcc Fe.", "Our list of phases has no other structure of this formula, so none was compared.", "r²SCAN puts the magnetic metals Cr, Fe and Co too low in energy beside many of their compounds, so one that has been made can seem unstable, most of all where that element is among its competing phases. In our tests, the formation energies of CoSb, Co₂P, Zr₂Co, HfCo₂, FeGe, FeSi and Cr₃Si lay about 0.1 to 0.2 eV per atom above measured ones, but those of Pt's alloys with Cr or Fe (CrPt₃, FePt, FePt₃ and Fe₃Pt) lay about as far below.", "r²SCAN can give a metal moments that are too large, or that the real one lacks, and can choose the wrong order."], "values": {"formation_energy_eV_per_atom": -0.029, "energy_above_hull_meV_per_atom": 108, "cohesive_energy_eV_per_atom": 5.52, "band_gap_eV": 0.0, "states_at_fermi_level_per_eV_per_atom": 0.81, "unenhanced_sommerfeld_coefficient_mJ_per_K2_per_mol_of_atoms": 1.91, "density_g_per_cm3": 10.56, "volume_Å3_per_atom": 13.51, "magnetic_order": "ferrimagnetic", "kind_of_order_is_decided_in_this_method": true, "net_moment_μB_per_formula_unit": 2.13, "formation_energy_with_spin_orbit_eV_per_atom": -0.034, "band_gap_with_spin_orbit_eV": 0.0, "states_at_fermi_level_with_spin_orbit_per_eV_per_atom": 0.82, "dimensions_of_bonding": 3, "is_polar": false, "nearest_neighbours_Å": {"V–Fe": 2.53, "Ta–Fe": 2.67}, "neighbours": {"Ta": "8 Fe at 2.67 Å, 4 Ta at 2.97 Å and 2 V at 3.06 Å", "V": "8 Fe at 2.53 Å, 4 V at 2.97 Å and 2 Ta at 3.06 Å", "Fe": "4 V at 2.53 Å, 4 Ta at 2.67 Å and 5 Fe (1 at 2.82 and 4 at 2.97 Å)"}, "lowest_mixture_of_other_formulas": [{"formula": "Ta2VFe3", "space_group": "P6_3/mmc", "share_of_atoms": 0.625, "formation_energy_eV_per_atom": -0.139, "structure_is_by_analogy": true}, {"formula": "VFe2", "space_group": "I4/mmm", "share_of_atoms": 0.25, "formation_energy_eV_per_atom": -0.127, "structure_is_by_analogy": true}, {"formula": "Ta2V3Fe", "space_group": "R-3m", "share_of_atoms": 0.125, "formation_energy_eV_per_atom": -0.148, "structure_is_by_analogy": true}], "energy_above_that_mixture_meV_per_atom": 108}, "structure": {"cell": {"a": 2.969, "c": 6.128}, "sites": [["Ta", "1a", 0, 0, 0], ["V", "1b", 0, 0, 0.5], ["Fe", "2h", 0.5, 0.5, 0.2702]], "relaxed_in": "r²SCAN", "before_relaxation": {"source": "a calculated one from the Alexandria database", "space_group": "P4/mmm", "cell": {"a": 2.841, "c": 6.415}, "sites": [["Ta", "1a", 0, 0, 0], ["V", "1b", 0, 0, 0.5], ["Fe", "2h", 0.5, 0.5, 0.2853]]}}, "run_times": {"relaxation_and_ground_state": ["The learned potential PET-OMat, first guess at the structure, which DFT may not use (4 atoms): 10 s on 4 vCPUs (AMD EPYC).", "r²SCAN single point, 3 runs (4 atoms, spin-polarised): from 9 s (192 k-points) to 20 s (800 k-points, light settings) on 4 vCPUs, summing to 46 s.", "r²SCAN relaxation (4 atoms, 726 k-points, spin-polarised, 8 steps): 19 s on 4 vCPUs (AMD EPYC).", "r²SCAN relaxation, 2 runs (spin-polarised): 17 s (4 atoms, 3,872 k-points, 8 steps) and 20 s (8 atoms, 350 k-points, 6 steps) on 16 vCPUs.", "r²SCAN single point, 17 runs (light settings): from 6 s (4 atoms, 784 k-points) to 32 s (8 atoms, 400 k-points, spin-polarised) on 4 vCPUs, summing to 3.9 min.", "r²SCAN single point, 3 runs (8 atoms, spin-polarised): from 6 s (400 k-points, light settings) to 14 s (882 k-points) on 16 vCPUs (AMD EPYC), summing to 28 s.", "r²SCAN single point with band energies (4 atoms, 3,872 k-points, bands at 337 k-points, spin-polarised): 18 s on 16 vCPUs (Intel Xeon).", "r²SCAN single point with density of states (4 atoms, 2,744 k-points, spin-polarised): 20 s on 4 vCPUs (AMD EPYC).", "r²SCAN+SOC single point with density of states (4 atoms, 2,744 k-points): 24 s on 16 vCPUs (AMD EPYC).", "Together these used 50 vCPU-minutes."]}}